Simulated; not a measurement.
{"formula": "TiFe2B2", "space_group": "I4/mmm", "property": "magnetocrystalline anisotropy and orbital moments", "method": {"name": "r²SCAN with spin–orbit coupling, in the projected form, by second variation, summed by tetrahedra", "program": "dft", "known_error": "On 20 ferromagnetic metals in our tests, given their measured structures and orders, it had the measured easy direction for 16 and the anisotropy constant within a factor of two for 10, but another order can reverse its sign. r²SCAN has no unique form for spins that can tilt. On 60 random magnets with small cells, in the DFT code but with smearing, older PAW data and coarser k-meshes, the spin–orbit part in its multicollinear form, which we trust less, differed from the projected form's by a median of 21%, and had the other sign for 6. In the projected form, second variation came within 10% of self-consistent runs for 56 of the 58 of those that had both."}, "notes": ["The anisotropy field is 2K/M, the magnetic hardness is √(K/μ₀M²), and the bound on the energy product is for a coercivity as large as that field.", "The anisotropy is for 0 K, and includes the dipolar energy. We haven't tested the orbital moments against measurements.", "The remaining notes are on the crystal's structure and ground state.", "r²SCAN puts the magnetic metals Cr, Fe and Co too low in energy beside many of their compounds, so one that has been made can seem unstable, most of all where that element is among its competing phases.", "r²SCAN can give a metal moments that are too large, or that the real one lacks, and can choose the wrong order."], "values": {"anisotropy_constant_MJ_per_m3": 0.63, "anisotropy_energy_meV_per_magnetic_atom": 0.096, "easy_axis": "c", "direction_is_clear_of_the_k_point_error": true, "anisotropy_field_T": 1.7, "magnetic_hardness_parameter": 0.96, "bound_on_the_energy_product_kJ_per_m3": 174, "spin_magnetisation_T": 0.93, "orbital_moments_μB": {"spins along c": {"Ti": -0.001, "Fe": 0.035}, "spins along a": {"Ti": -0.014, "Fe": 0.039}}}, "structure": {"cell": {"a": 3.285, "c": 9.018}, "sites": [["Ti", "2a", 0, 0, 0], ["Fe", "4d", 0, 0.5, 0.25], ["B", "4e", 0, 0, 0.4053]], "relaxed_in": "r²SCAN", "starting_structure": "a guess, made by putting other elements into a known structure and scaling its cell"}, "ground_state": {"method": "r²SCAN", "program": "dft", "energy_above_hull_meV_per_atom": 161, "magnetic_order": "ferromagnetic"}, "notes_on_the_results": {"notes": ["Spin–orbit coupling is added to the collinear state by second variation. In r²SCAN the spin moments within atomic spheres are Ti −0.05, Fe 2.03, B −0.05 μB.", "The easy axis is c. Spins at right angles to it, along a, cost 0.096 meV per magnetic atom more, so K = 0.63 MJ/m³, to within about 0.03 from the k-points and how they are summed.", "In meV per magnetic atom, the energy along a less that along c is made of +0.166 from spin–orbit coupling in second variation with smearing, −0.004 from removing the smearing and −0.066 from the dipolar fields between the atoms (without a sample's shape). Half the change in each element's spin–orbit energy is Ti −0.015, Fe +0.180, B +0.000. That splits what two elements cause together equally between them, and would add up to the first part if second order were exact.", "Orbital moments are means over a site's atoms, projected on orthogonalised (Löwdin) atomic orbitals, in second variation, and positive where parallel to the atom's spin.", "The dipolar part is summed over the spin density of the run without spin–orbit coupling. It leaves out each atom's field on itself, taking an atom to be all the points that lie nearest to it.", "In its projected form, r²SCAN sees the spin density only along the direction that is being tested, so a tilt of the spins away from that direction has no exchange field.", "The finest k-mesh has 6,912 points. The directions' energies are summed on it by tetrahedra, which have no smearing but converge more slowly with the k-mesh. The density, the spin and orbital moments and the elements' shares have a Gaussian smearing of 0.1 eV. The PAW data and the cutoff, of 561 eV, are the defaults of the DFT code."]}, "run_times": {"this_property": ["r²SCAN single point (5 atoms, 864 k-points, spin-polarised): 9 s on 4 vCPUs (Intel Xeon).", "NumPy and SciPy, dipolar sum over the spin density: 2 s on 4 vCPUs (Intel Xeon).", "r²SCAN single point with force-theorem magnetic anisotropy, continued from the converged state (5 atoms, 864 k-points, 6,912-point k-mesh for the non-self-consistent bands, spin-polarised): 72 s on 4 vCPUs (Intel Xeon).", "Together these used 5.5 vCPU-minutes."]}}